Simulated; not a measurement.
{"formula": "Rb6AuBr3Cl2", "space_group": "C2/m", "property": "refractive index and optical absorption", "method": {"name": "r²SCAN+rVV10 by independent particles, moved to HSE06's gap, without excitons, local fields, phonons or spin–orbit coupling", "program": "dft", "known_error": "In our tests on 54 crystals with direct gaps over 1.2 eV, it missed the refractive index measured below the gap by 3% on average, while Abbe numbers were about a quarter too high, and absorption near the edge was often only half the measured."}, "notes": ["If p, d or f levels of Au form a band edge, spin–orbit coupling mixes them, which can shrink the spread between polarisations.", "The onsets rest on HSE06's gap, which is too narrow in such halides, and leave out excitons, which lower a real edge and so take back part of that error. In our tests on five, that gap lay from 1.5 eV under the measured edge of absorption to 0.3 above it.", "Coordinates of k are in the reciprocal axes of the conventional cell.", "The remaining notes are on the crystal's structure and ground state.", "In our tests on compounds of Rh, Ir, Pd, Pt or Au with oxygen or a halogen, the gap in r²SCAN+rVV10 was typically 30 to 50% narrower than HSE06's, which may itself be too wide."], "caution": "Some of these results are doubtful; see the notes after them.", "values": {"refractive_index_at_long_wavelengths": 1.69, "electronic_permittivity": 2.85, "refractive_index_at_589_nm": 1.74, "refractive_index_at_589_nm_by_polarisation": {"at 34° from a": 1.73, "at 21° from c": 1.73, "along b": 1.74}, "birefringence_at_long_wavelengths": 0.007, "birefringence_at_589_nm": 0.013, "abbe_number": 20, "onset_of_direct_absorption_at_1_per_μm_eV": 4.1, "onset_above_band_gap_eV": 0.04, "onset_of_direct_absorption_at_10_per_μm_eV": 4.1, "direct_absorption_at_589_nm_per_μm": 0, "efficiency_of_an_ideal_solar_cell_0.5_μm_thick_by_direct_absorption_percent": 0.0}, "structure": {"cell": {"a": 20.789, "b": 4.762, "c": 9.562, "beta": 103.18}, "sites": [["Rb", "4i", 0.1679, 0, 0.0929], ["Rb", "4i", 0.1693, 0, 0.5768], ["Rb", "4i", 0.4961, 0, 0.7462], ["Au", "2a", 0, 0, 0], ["Br", "2c", 0, 0, 0.5], ["Br", "4i", 0.335, 0, 0.1676], ["Cl", "4i", 0.3322, 0, 0.6647]], "relaxed_in": "r²SCAN+rVV10", "starting_structure": "a calculated one from the Alexandria database"}, "ground_state": {"method": "r²SCAN+rVV10", "program": "dft", "energy_above_hull_meV_per_atom": 27, "magnetic_order": "none"}, "notes_on_the_results": {"notes": ["Every transition is moved up by 0.28 eV, which makes the least direct gap 4.10 eV, as in HSE06. The band gap in HSE06 is 4.06 eV, and without phonons nothing is absorbed between the two.", "The transition across r²SCAN+rVV10's least direct gap, at the zone-boundary point k = (0.5, 0.5, −0.5), is allowed: its Kane energy 2|p|²/m is 2.79 eV, as a mean over polarisations.", "Some polarisation reaches 1 per μm at 4.10 eV, and at 4.52 eV all of them do, a spread of 0.42 eV. The first polarisation lies along b and the last nearly perpendicular to the bc plane, 90° apart.", "Up to 11 eV, the mean ε₂, smoothed by 0.1 eV, has peaks of 3.1 at 5.1 eV, 1.7 at 6.1 eV, 2.6 at 8.0 eV and 3.3 at 10.5 eV.", "Spin–orbit coupling, which is left out, narrows the least direct gap by 0.08 eV, and may move the onsets by as much."]}, "run_times": {"this_property": ["HSE06 single point with band energies (12 atoms, 15 k-points, bands at 8 k-points): 22 s on 16 vCPUs (Intel Xeon).", "r²SCAN+rVV10 single point with independent-particle optics (12 atoms, 36 k-points, 132 bands, k·p interpolation between the k-points): 89 s on 4 vCPUs (Intel Xeon).", "r²SCAN+rVV10 single point with independent-particle optics (12 atoms, 36 k-points, 1 k-point for the optics, 36 empty bands): 46 s on 4 vCPUs (Intel Xeon).", "Together these used 15 vCPU-minutes."]}}